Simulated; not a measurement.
{"material": "amorphous SiO₂/largely crystalline HfO₂ with an oxide layer of 75% In and 25% Ti", "family": "dipole layers between amorphous silica and largely crystalline hafnia", "design": {"dopant": "In", "codopant": "Ti", "share": 25}, "added_cations_1e14_per_cm2": {"In": 5.44, "Ti": 1.81}, "method": "Learned potentials made this structure. NEP89 quenched the two films, and PET-MAD relaxed them, and then, with every mass set to 25 u, melted the middle of the stack at 5000 K, held it at 3200 K for 4.5 ps, cooled it to 1400 K in 9 ps and then to 100 K, and relaxed it. r²SCAN at 500 eV (PAW, Γ point, dipole correction) then relaxed it for up to 12 steps, towards 0.12 eV/Å. Atoms tagged 0 stayed where the potentials put them, and those tagged 2 moved as one body. The undoped stacks' and crystalline oxides' values were calculated beforehand in the DFT code, with the same PAW files. A threshold shift is the vacuum step of a blank, which is the same stack with a layer of HfO₂, less this stack's.", "check_against_measurements": "This method missed its check: for six elements, differences between mean shifts were 0.32 V off, where 0.25 was allowed and predicting no change gives 0.44. That supports a large change's direction, and not its size. The other quantities are unchecked. No measured shift was compared for In. Measured with Ti alone, in other stacks: about +0.25 V for 1 nm of its oxide (Maeng et al., Applied Physics Letters 96, 082905, 2010).", "limits": "There is no silicon channel, gate metal or fixed charge, and the layer was put at the interface by hand. The potentials have no explicit long-range electrostatics. PET-MAD's energies favour large dipoles more than r²SCAN's do, so it probably exaggerates differences between layers. The slab's free faces can set its gap. The melt's height is fixed by an assumed volume for each oxide, which the added thickness mostly repeats.", "note": "This is one small glass. Its step scatters from glass to glass by 0.6 to 1.2 V, depending on the layer, so only the mean of many is a prediction. A state's shares are as the DFT code divides it among the atoms, and another division would give other shares.", "zero_of_the_shifts": "The blank only adds HfO₂ to HfO₂, which should shift nothing, yet its vacuum step lies 0.26 ± 0.05 V from that of the stack with no layer, for an unknown cause. So the zero of these shifts is unsure by about that much, and those from the blank were mostly more negative than the measured ones. This layer's mean shift is negative from the blank and positive from the stack with no layer, so the calculation doesn't show which way it moves a threshold.", "threshold_shift_of_all_cells_V": {"mean": -0.043, "standard_error": 0.065, "cells": 127, "mean_from_the_stack_with_no_layer": 0.22}, "r2SCAN": {"vacuum_step_hafnia_less_silica_eV": -1.816, "slab_gap_eV": 3.19, "highest_filled_state_shares": {"Si": 0.0, "O": 0.94, "Hf": 0.04, "In": 0.02, "Ti": 0.0}, "lowest_empty_state_shares": {"Si": 0.01, "O": 0.27, "Hf": 0.03, "In": 0.09, "Ti": 0.61}, "threshold_shift_V": -0.101, "largest_force_left_eV_per_angstrom": 0.117, "dopants": {"In": {"effective_coordination_number": 4.53, "oxygen_bond_angstrom": 2.095, "share_of_its_oxygens_on_Si": 0.55, "share_of_its_oxygens_on_Hf": 0.55}, "Ti": {"effective_coordination_number": 4.15, "oxygen_bond_angstrom": 1.858, "share_of_its_oxygens_on_Si": 0.22, "share_of_its_oxygens_on_Hf": 0.56}}, "Si_O_Si_bridges": 40, "oxygens_on_one_Si": 17, "O_O_bonds": 0}, "structure_from_the_learned_potentials": {"cell_angstrom": [10.5, 10.5, 29.0], "elements": "Si Si O O Si O Si O O O O O Si O O O Si O O O O Si O O Si O O O O O Si O O O O O O Si O O Si O O O Si O O O O O O Si O Si O O O Si O Si Si O Si Si Si Si Si O Si O Si O O O O Hf O Hf O O Hf O O Hf Hf Hf O Hf Hf O Hf O O O O O O O O Hf Hf O O O Hf Hf O Hf O O O O O Hf O O Hf Hf O O O Hf O O O O O Hf O O O Hf Hf O O O O Hf Hf Hf O O O O In O O O O In O Ti In O O Ti O O In O O In O In O", "tags": "111011001010100101001111001110011000111011100111001000000111101000000110222122221111121121111222212122212212221121122211112111211122212211212121111111111111111111111", "positions_angstrom": [[7.947, 7.464, 13.009], [8.275, 3.684, 12.702], [9.552, 7.308, 10.131], [8.092, 8.083, 7.814], [0.216, 2.889, 9.118], [4.403, 5.572, 17.913], [3.524, 4.917, 7.839], [3.116, 3.634, 6.895], [10.251, 9.669, 10.557], [4.098, 6.416, 5.348], [3.411, 1.189, 13.083], [0.769, 2.7, 5.918], [2.327, 1.355, 11.875], [2.774, 8.664, 6.317], [2.64, 6.227, 7.48], [7.362, 1.422, 9.979], [5.498, 5.743, 5.98], [0.379, 4.328, 9.801], [1.29, 6.825, 5.392], [4.812, 10.078, 5.912], [4.038, 9.139, 12.913], [4.534, 5.196, 10.723], [6.744, 8.47, 13.251], [3.012, 0.707, 10.583], [6.309, 0.128, 6.106], [5.06, 5.32, 7.486], [8.226, 6.5, 14.305], [9.852, 3.279, 12.968], [3.537, 4.781, 9.481], [6.863, 2.955, 7.549], [2.055, 2.389, 6.874], [5.016, 1.754, 9.158], [1.272, 7.688, 11.548], [10.346, 6.828, 7.733], [1.585, 2.335, 8.433], [8.13, 5.674, 8.827], [0.868, 0.719, 12.276], [7.174, 1.195, 11.611], [5.938, 0.513, 12.477], [6.619, 6.899, 5.924], [10.079, 0.596, 11.261], [10.189, 1.801, 10.201], [7.312, 6.875, 11.455], [3.594, 10.123, 8.347], [2.75, 7.057, 6.086], [8.497, 4.73, 11.45], [6.051, 5.076, 10.14], [2.474, 7.625, 15.04], [6.418, 1.572, 5.346], [9.166, 7.465, 5.492], [8.634, 0.572, 12.023], [3.431, 10.082, 6.74], [10.021, 4.987, 5.981], [7.791, 7.989, 6.206], [2.642, 0.963, 6.376], [6.151, 4.342, 5.372], [6.517, 0.387, 7.691], [10.311, 8.205, 11.248], [9.388, 8.083, 12.585], [4.281, 0.345, 9.604], [4.616, 0.105, 13.393], [9.66, 3.036, 7.902], [7.541, 5.58, 10.402], [9.029, 7.041, 8.653], [10.364, 6.546, 6.122], [6.956, 3.012, 5.916], [6.589, 1.735, 8.576], [8.534, 3.008, 5.519], [9.867, 3.431, 6.327], [7.162, 2.692, 12.167], [5.756, 0.314, 18.878], [7.341, 9.453, 5.653], [6.022, 7.494, 23.647], [8.414, 9.242, 21.64], [3.215, 0.493, 23.595], [3.394, 1.916, 15.898], [5.693, 2.243, 21.836], [9.831, 0.489, 22.126], [6.022, 0.494, 23.648], [3.165, 9.244, 21.638], [0.448, 7.498, 18.396], [9.308, 2.253, 18.054], [1.985, 2.893, 14.854], [2.791, 2.365, 19.415], [0.034, 3.819, 18.108], [7.166, 9.242, 23.225], [9.789, 4.146, 16.044], [8.078, 2.111, 19.585], [4.58, 7.493, 22.121], [4.622, 0.182, 15.03], [2.95, 9.338, 19.502], [1.889, 6.104, 17.595], [4.4, 9.849, 18.051], [5.693, 5.742, 21.835], [3.164, 2.244, 21.638], [0.773, 0.49, 23.651], [3.164, 5.746, 21.639], [7.211, 7.294, 19.254], [8.463, 3.994, 23.6], [8.332, 5.71, 19.583], [1.918, 5.74, 23.226], [6.022, 3.994, 23.649], [0.443, 9.242, 21.838], [1.39, 2.342, 17.705], [7.167, 5.742, 23.226], [1.918, 2.241, 23.226], [1.725, 4.124, 19.47], [7.167, 2.242, 23.226], [0.772, 3.991, 23.654], [3.213, 3.993, 23.594], [6.938, 4.791, 16.812], [4.309, 7.568, 19.867], [8.414, 2.244, 21.641], [3.402, 3.8, 13.538], [1.795, 7.465, 19.853], [3.214, 7.493, 23.597], [9.83, 7.491, 22.126], [4.581, 3.994, 22.122], [4.435, 0.607, 19.983], [9.569, 3.949, 19.978], [10.08, 0.828, 15.865], [3.024, 5.76, 19.461], [0.442, 5.741, 21.839], [9.686, 5.809, 18.072], [1.847, 0.531, 19.439], [6.777, 9.617, 18.169], [0.442, 2.241, 21.841], [5.576, 3.872, 18.119], [4.31, 3.958, 19.931], [9.78, 9.189, 18.022], [0.774, 7.491, 23.65], [1.919, 9.24, 23.225], [9.83, 3.99, 22.127], [9.597, 7.51, 20.027], [8.463, 7.493, 23.6], [8.463, 0.492, 23.598], [6.264, 1.827, 18.3], [8.349, 9.305, 19.514], [4.582, 0.494, 22.123], [0.552, 0.383, 17.491], [5.692, 9.244, 21.835], [9.468, 0.49, 20.0], [8.414, 5.745, 21.641], [4.69, 7.615, 16.37], [3.423, 9.246, 16.058], [2.138, 2.947, 11.926], [6.963, 0.394, 20.096], [2.152, 0.339, 16.168], [3.702, 5.218, 15.004], [2.688, 7.341, 12.948], [7.064, 4.077, 19.466], [8.193, 5.042, 15.535], [10.462, 2.491, 14.849], [1.979, 5.355, 13.056], [4.655, 2.856, 14.778], [3.293, 6.329, 16.231], [4.511, 4.215, 11.976], [3.935, 2.628, 17.712], [5.537, 8.341, 11.57], [4.215, 6.714, 11.342], [7.702, 3.985, 14.183], [0.732, 4.502, 11.731], [5.336, 9.788, 10.198], [5.595, 7.808, 18.161], [1.814, 8.958, 17.78]]}, "structure_after_r2SCAN": {"cell_angstrom": [10.5, 10.5, 29.0], "elements": "Si Si O O Si O Si O O O O O Si O O O Si O O O O Si O O Si O O O O O Si O O O O O O Si O O Si O O O Si O O O O O O Si O Si O O O Si O Si Si O Si Si Si Si Si O Si O Si O O O O Hf O Hf O O Hf O O Hf Hf Hf O Hf Hf O Hf O O O O O O O O Hf Hf O O O Hf Hf O Hf O O O O O Hf O O Hf Hf O O O Hf O O O O O Hf O O O Hf Hf O O O O Hf Hf Hf O O O O In O O O O In O Ti In O O Ti O O In O O In O In O", "tags": "111011001010100101001111001110011000111011100111001000000111101000000110222122221111121121111222212122212212221121122211112111211122212211212121111111111111111111111", "positions_angstrom": [[8.116, 7.637, 12.941], [8.346, 3.777, 12.698], [9.586, 7.4, 10.092], [8.092, 8.083, 7.814], [0.238, 2.951, 9.09], [4.672, 5.644, 17.411], [3.524, 4.917, 7.839], [3.116, 3.634, 6.895], [10.365, 9.806, 10.432], [4.098, 6.416, 5.348], [3.506, 1.296, 13.021], [0.769, 2.7, 5.918], [2.392, 1.426, 11.829], [2.774, 8.664, 6.317], [2.64, 6.227, 7.48], [7.414, 1.523, 9.964], [5.498, 5.743, 5.98], [0.413, 4.431, 9.673], [1.29, 6.825, 5.392], [4.812, 10.078, 5.912], [4.142, 9.227, 12.928], [4.56, 5.231, 10.66], [6.876, 8.583, 13.22], [3.047, 0.678, 10.582], [6.309, 0.128, 6.106], [5.06, 5.32, 7.486], [8.538, 6.723, 14.232], [9.916, 3.334, 12.844], [3.526, 4.806, 9.468], [6.863, 2.955, 7.549], [2.055, 2.389, 6.874], [5.034, 1.732, 9.177], [1.386, 7.82, 11.382], [10.346, 6.828, 7.733], [1.585, 2.335, 8.433], [8.13, 5.674, 8.827], [0.933, 0.797, 12.274], [7.282, 1.285, 11.585], [6.013, 0.565, 12.325], [6.619, 6.899, 5.924], [10.161, 0.679, 11.232], [10.232, 1.944, 10.248], [7.408, 6.948, 11.452], [3.594, 10.123, 8.347], [2.75, 7.057, 6.086], [8.506, 4.76, 11.397], [6.064, 5.227, 10.078], [2.508, 7.727, 14.878], [6.418, 1.572, 5.346], [9.166, 7.465, 5.492], [8.718, 0.62, 11.983], [3.431, 10.082, 6.74], [10.021, 4.987, 5.981], [7.791, 7.989, 6.206], [2.642, 0.963, 6.376], [6.151, 4.342, 5.372], [6.517, 0.387, 7.691], [10.422, 8.337, 11.115], [9.513, 8.296, 12.465], [4.306, 0.313, 9.6], [4.733, 0.221, 13.28], [9.66, 3.036, 7.902], [7.559, 5.642, 10.396], [9.029, 7.041, 8.653], [10.364, 6.546, 6.122], [6.956, 3.012, 5.916], [6.589, 1.735, 8.576], [8.534, 3.008, 5.519], [9.867, 3.431, 6.327], [7.244, 2.725, 12.274], [6.12, 0.484, 18.404], [7.341, 9.453, 5.653], [6.425, 7.671, 23.18], [8.817, 9.42, 21.173], [3.618, 0.67, 23.128], [3.525, 2.043, 15.709], [6.096, 2.421, 21.37], [10.234, 0.667, 21.659], [6.424, 0.671, 23.181], [3.568, 9.422, 21.171], [0.778, 7.627, 17.964], [9.718, 2.504, 17.647], [2.126, 3.073, 14.673], [3.131, 2.471, 19.066], [0.48, 4.06, 17.708], [7.569, 9.42, 22.758], [10.168, 4.309, 15.695], [8.45, 2.274, 19.13], [4.983, 7.671, 21.654], [4.842, 0.386, 14.894], [3.312, 9.469, 19.078], [2.148, 6.125, 17.213], [4.746, 10.012, 17.64], [6.096, 5.92, 21.368], [3.567, 2.422, 21.172], [1.176, 0.667, 23.184], [3.567, 5.924, 21.172], [7.544, 7.513, 18.861], [8.866, 4.172, 23.133], [8.601, 5.836, 19.063], [2.321, 5.918, 22.759], [6.425, 4.172, 23.182], [0.846, 9.419, 21.371], [1.773, 2.484, 17.319], [7.57, 5.92, 22.759], [2.32, 2.418, 22.759], [2.113, 4.262, 19.115], [7.57, 2.42, 22.759], [1.175, 4.169, 23.187], [3.616, 4.17, 23.127], [7.424, 5.2, 16.842], [4.688, 7.71, 19.385], [8.817, 2.422, 21.174], [3.496, 3.963, 13.375], [2.157, 7.588, 19.419], [3.617, 7.671, 23.13], [10.233, 7.668, 21.659], [4.984, 4.172, 21.655], [4.833, 0.811, 19.539], [9.96, 4.212, 19.515], [10.187, 0.876, 15.618], [3.369, 5.906, 19.029], [0.845, 5.919, 21.372], [9.968, 6.01, 17.557], [2.214, 0.66, 19.076], [7.133, 9.789, 17.682], [0.844, 2.419, 21.374], [5.906, 3.997, 17.807], [4.71, 4.171, 19.514], [10.08, 9.275, 17.563], [1.177, 7.668, 23.184], [2.322, 9.417, 22.758], [10.233, 4.168, 21.66], [9.953, 7.647, 19.566], [8.866, 7.671, 23.133], [8.866, 0.669, 23.131], [6.672, 1.994, 17.829], [8.682, 9.431, 19.052], [4.984, 0.672, 21.656], [0.74, 0.534, 17.203], [6.095, 9.421, 21.368], [9.883, 0.638, 19.451], [8.817, 5.923, 21.174], [4.873, 7.787, 15.994], [3.55, 9.384, 15.688], [2.192, 3.012, 11.799], [7.346, 0.546, 19.628], [2.26, 0.462, 15.778], [4.054, 5.63, 14.395], [2.734, 7.375, 12.82], [7.39, 4.151, 19.193], [8.601, 5.296, 15.435], [10.648, 2.515, 14.62], [1.972, 5.424, 12.927], [4.75, 3.135, 14.683], [3.576, 6.441, 15.844], [4.62, 4.132, 11.798], [4.302, 2.707, 17.447], [5.618, 8.356, 11.585], [4.263, 6.73, 11.333], [7.867, 4.245, 14.164], [0.768, 4.55, 11.6], [5.348, 9.73, 10.156], [5.965, 7.996, 17.672], [2.134, 9.104, 17.42]]}, "run_times": ["melt and quench of 2 cells with the learned potential PET-MAD, 64 runs (165 atoms): 2,012 to 5,506 s each on 4 vCPUs (AMD EPYC, Intel Xeon).", "r²SCAN relaxation, 127 runs (165 atoms): 102 to 1,129 s each on 16 vCPUs (AMD EPYC, Intel Xeon).", "HSE06 single point, 4 runs (165 atoms): 474 to 1,427 s each on 16 vCPUs (AMD EPYC, Intel Xeon)."]}